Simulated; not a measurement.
{"formula": "ZnBe2Se3", "space_group": "Cc", "property": "orbital make-up of the electronic states", "method": {"name": "r²SCAN, with Löwdin's projections of the states", "program": "our DFT code", "known_error": "In our tests on 61 crystals, our DFT code and VASP agreed within 0.05 eV on a centre and 1 point on a share nine times in ten, but another choice of orbitals often changes a share by 10 to 60% of itself, and typically moves a centre by 0.1 eV, or by 0.3 for an early metal's d and 0.7 for a metal's p."}, "notes": ["Our DFT code projects the states on free atoms' orbitals, made orthogonal by Löwdin's method, and our own script averages over energy, so counts and shares are approximate.", "A shell's centre is the mean energy of the middle 80% of its filled states, over all its element's atoms, and its marks are the means around their 10% and 90% points. Its count includes its share of the bonds, so a formally empty shell has one too.", "In our tests against measurement (in arXiv:1505.05245 and arXiv:2007.11150), r²SCAN put the d states of Zn and Cd 1.6 to 3.2 eV too high.", "Energies are from the valence-band top, and states are counted down to −17 eV. A shell may have gaps between its marks, so its centre is a mean and needn't be a level. Weight in a distant band can pull a mark far out, and the centre too.", "The shares of the highest filled and the lowest empty state are means over any states that are degenerate with them. Those within 0.3 eV can differ, since a flatter band nearby can outweigh that state.", "These states are calculated without spin–orbit coupling, which would split Se 4p.", "The remaining notes are on the crystal's structure and ground state.", "The gap in r²SCAN is typically 20 to 30% too narrow, by our tests."], "caution": "Some of these results are doubtful; see the notes after them.", "values": {"filled_shells": {"Zn 3d": {"electrons_per_atom": 10.0, "centre_eV": -6.38, "lower_mark_eV": -6.5, "upper_mark_eV": -5.8}, "Se 4p": {"electrons_per_atom": 4.6, "centre_eV": -2.67, "lower_mark_eV": -5.1, "upper_mark_eV": -0.8}}, "shares_within_0.3_eV_of_the_valence_band_top_percent": {"Se 4p": 91, "Zn 3d": 3, "the rest": 6}, "shares_within_0.3_eV_of_the_conduction_band_bottom_percent": {"Se 4p": 3, "the rest": 97}, "shares_of_the_highest_filled_state_percent": {"Se 4p": 93, "Zn 3d": 3, "the rest": 4}, "shares_of_the_lowest_empty_state_percent": {"Se 4p": 1, "the rest": 99}}, "structure": {"cell": {"a": 6.517, "b": 11.323, "c": 6.505, "beta": 109.11}, "sites": [["Zn", "4a", 0, 0.0863, 0], ["Be", "4a", 0.0002, 0.4167, 0.9988], ["Be", "4a", 0.498, 0.2457, 0.9981], ["Se", "4a", 0.3606, 0.4049, 0.1067], ["Se", "4a", 0.3652, 0.2379, 0.63], ["Se", "4a", 0.3953, 0.0817, 0.1319]], "relaxed_in": "r²SCAN", "starting_structure": "a calculated one from the Alexandria database"}, "ground_state": {"method": "r²SCAN", "program": "our DFT code", "energy_above_hull_meV_per_atom": 14, "magnetic_order": "none"}, "notes_on_the_results": {"notes": ["The rest of the states lies in shells that aren't named, such as most elements' outer s, or in no orbital, as between the atoms. At the conduction-band bottom it is so large that the named shells are a poor description. Most metals' empty p shells aren't projected on, so their neighbours' counts and shares take in part of that weight."]}, "run_times": {"this_property": ["Our DFT code, r²SCAN single point with density of states (12 atoms, 100 k-points, 900-point k-mesh for the density of states): 30 s on 16 vCPUs (AMD EPYC)."]}}